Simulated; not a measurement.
{"formula": "K2Mo2O7", "space_group": "P-1", "property": "formation and cohesive energy", "units": {"formation energy": "eV per atom", "cohesive energy": "eV per atom"}, "notes": ["The measured volume is a single paper's, mostly at room temperature, and other papers' can differ from it by 1 or 2%.", "These energies are for 0 K, without zero-point motion, and without spin–orbit coupling unless their method names it.", "The starting structure is a measured one from the Crystallography Open Database, with 22 atoms in the primitive cell.", "The ground states with a U are in PBE+U (U = 4.38 eV on Mo).", "A method without structure_from relaxed the crystal itself. Its time sums all of its runs on this crystal, with any search of magnetic orders. A method with structure_from starts from that ground state, whose runs its time leaves out, and so does one with relaxed_again_from, which then relaxes the crystal by its own method. Runs on elements and free atoms, which many crystals share, are mostly left out too. Machines differ, so like runs' times can differ severalfold. K-points are counted before symmetry."], "calculated": {"the local density approximation": [{"method": "LDA", "program": "dft", "notes": ["Its PAW files were made for PBE, and in tests two programs' LDA formation energies typically differed by 0.01 eV per atom, and by 0.02 in oxides."], "values": {"formation energy": -2.341}, "volume_above_measured_percent": -7.5, "vCPU_hours": 0.3, "longest_run": "LDA relaxation (22 atoms, 36 k-points, 10 steps): 24 s on 16 vCPUs (Intel Xeon)"}], "GGAs": [{"method": "BLYP", "program": "dft", "values": {"formation energy": -2.256}, "volume_above_measured_percent": 12.6, "vCPU_hours": 0.3, "longest_run": "BLYP single point with band energies (22 atoms, 36 k-points, bands at 67 k-points): 28 s on 16 vCPUs (Intel Xeon)"}, {"method": "PBE", "program": "dft", "values": {"formation energy": -2.105}, "volume_above_measured_percent": 8.1, "vCPU_hours": 0.25, "longest_run": "PBE relaxation (22 atoms, 36 k-points, 10 steps): 20 s on 16 vCPUs (Intel Xeon)"}, {"method": "PBEsol", "program": "dft", "values": {"formation energy": -2.119}, "volume_above_measured_percent": 0.2, "vCPU_hours": 0.33, "longest_run": "PBEsol single point (22 atoms, 36 k-points, spin-polarised): 23 s on 16 vCPUs (Intel Xeon)"}, {"method": "revPBE", "program": "dft", "caution": "Some of these results are doubtful; see the notes after them.", "values": {"formation energy": -2.008}, "volume_above_measured_percent": 20.6, "vCPU_hours": 0.42, "longest_run": "revPBE single point with band energies (22 atoms, 3×3×3 k-mesh, bands at 67 k-points): 35 s on 16 vCPUs (Intel Xeon)", "notes_on_the_results": {"notes": ["Its relaxation moved far from the starting structure, so its bonding may differ from the real crystal's."]}}, {"method": "RPBE", "program": "dft", "caution": "Some of these results are doubtful; see the notes after them.", "values": {"formation energy": -2.015}, "volume_above_measured_percent": 22.0, "vCPU_hours": 0.27, "longest_run": "RPBE single point (22 atoms, 96 k-points): 12 s on 16 vCPUs (AMD EPYC)", "notes_on_the_results": {"notes": ["Its relaxation moved far from the starting structure, so its bonding may differ from the real crystal's."]}}], "GGAs with dispersion forces": [{"method": "PBE+D3", "program": "dft", "values": {"formation energy": -2.111}, "volume_above_measured_percent": 2.5, "vCPU_hours": 0.32, "longest_run": "PBE+D3 single point with band energies (22 atoms, 36 k-points, bands at 126 k-points): 28 s on 16 vCPUs (Intel Xeon)"}, {"method": "revPBE+D3", "program": "dft", "values": {"formation energy": -2.015}, "volume_above_measured_percent": 4.5, "vCPU_hours": 0.25, "longest_run": "revPBE+D3 relaxation (22 atoms, 36 k-points, 8 steps): 12 s on 16 vCPUs (Intel Xeon)"}], "meta-GGAs": [{"method": "r²SCAN", "program": "dft", "values": {"formation energy": -2.25, "cohesive energy": 5.24}, "volume_above_measured_percent": 1.3, "vCPU_hours": 0.22, "H100_GPU_hours": 0.00085, "longest_run": "r²SCAN relaxation (22 atoms, 36 k-points, 7 steps): 85 s on 4 vCPUs (AMD EPYC 7R43)"}, {"method": "r²SCAN+D3", "program": "dft", "values": {"formation energy": -2.258}, "volume_above_measured_percent": -1.4, "vCPU_hours": 0.26, "longest_run": "r²SCAN+D3 single point (22 atoms, 120 k-points): 14 s on 16 vCPUs (Intel Xeon)"}, {"method": "r²SCAN+D4", "program": "dft", "values": {"formation energy": -2.268}, "volume_above_measured_percent": -0.5, "vCPU_hours": 0.28, "longest_run": "r²SCAN+D4 single point with band energies (22 atoms, 36 k-points, bands at 126 k-points): 17 s on 16 vCPUs (Intel Xeon)"}, {"method": "r²SCAN+rVV10", "program": "dft", "values": {"formation energy": -2.274, "cohesive energy": 5.35}, "volume_above_measured_percent": -2.2, "vCPU_hours": 0.28, "longest_run": "r²SCAN+rVV10 relaxation (22 atoms, 36 k-points, 8 steps): 13 s on 16 vCPUs (AMD EPYC)"}], "functionals with a Hubbard U": [{"method": "PBE+U", "program": "dft", "is_fitted_to_such_measurements": true, "notes": ["The reference energies of O₂, F₂, Cl₂ and each metal with a U, and most values of U, were fitted to measured formation enthalpies, which may have included this crystal's."], "values": {"formation energy": -2.137}, "volume_above_measured_percent": 8.2, "vCPU_hours": 0.58, "longest_run": "PBE+U single point with band energies (22 atoms, 120 k-points, bands at 53 k-points): 55 s on 16 vCPUs (Intel Xeon)"}], "hybrid functionals": [{"method": "B3LYP", "program": "dft", "values": {"formation energy": -2.264}, "volume_above_measured_percent": 8.0, "vCPU_hours": 1.1, "longest_run": "B3LYP relaxation (22 atoms, 12 k-points, 8 steps): 2.4 min on 16 vCPUs (Intel Xeon)"}, {"method": "HSE06", "program": "dft", "values": {"formation energy": -2.069}, "volume_above_measured_percent": 4.7, "vCPU_hours": 0.67, "longest_run": "r²SCAN relaxation (22 atoms, 36 k-points, 7 steps): 85 s on 4 vCPUs (AMD EPYC 7R43)"}, {"method": "HSE06+D3", "program": "dft", "values": {"formation energy": -2.055}, "volume_above_measured_percent": -1.9, "vCPU_hours": 0.8, "longest_run": "HSE06+D3 relaxation (22 atoms, 12 k-points, 9 steps): 57 s on 16 vCPUs (AMD EPYC)"}, {"method": "HSEsol", "program": "dft", "values": {"formation energy": -2.099}, "volume_above_measured_percent": -0.9, "vCPU_hours": 2.6, "longest_run": "HSEsol relaxation (22 atoms, 12 k-points, 8 steps): 7.0 min on 16 vCPUs (Intel Xeon)"}, {"method": "PBE0", "program": "dft", "values": {"formation energy": -2.08}, "volume_above_measured_percent": 4.5, "vCPU_hours": 0.76, "longest_run": "r²SCAN relaxation (22 atoms, 36 k-points, 7 steps): 85 s on 4 vCPUs (AMD EPYC 7R43)"}, {"method": "r²SCAN0", "program": "dft", "values": {"formation energy": -2.177}, "volume_above_measured_percent": 0.0, "vCPU_hours": 0.74, "longest_run": "r²SCAN relaxation (22 atoms, 36 k-points, 7 steps): 85 s on 4 vCPUs (AMD EPYC 7R43)"}, {"method": "r²SCANh", "program": "dft", "values": {"formation energy": -2.22}, "volume_above_measured_percent": 0.8, "vCPU_hours": 0.87, "longest_run": "r²SCAN relaxation (22 atoms, 36 k-points, 7 steps): 85 s on 4 vCPUs (AMD EPYC 7R43)"}]}}